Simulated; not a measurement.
{"property": "core-level binding energies and their shifts (XPS)", "surface": "hydroxylated monoclinic ZrO₂(-111), with 4.5 bridging OH per nm²", "species": "HBr (hydrogen bromide), adsorbed whole. Its Br is bonded to 1 Zr of the surface.", "structure_from": "r²SCAN+rVV10 in our DFT code relaxed it, after a search with a learned potential. It's the lowest structure found in which the adsorbate stays whole, but the search also met a lower product of a reaction. In that functional it lies at -0.44 eV from the clean slab and the free adsorbate.", "series": ["Core levels after adsorption of the hydrides of Ge, As, Se and Br on hydroxylated monoclinic ZrO₂(-111), with 4.5 bridging OH per nm², changing the element", "Core levels after adsorption of the hydrogen halides on hydroxylated monoclinic ZrO₂(-111), with 4.5 bridging OH per nm², changing the halogen", "Core levels after adsorption of HBr on hydroxylated crystalline oxides, changing the oxide", "Core levels after adsorption of HBr on monoclinic ZrO₂(-111), changing how the surface is ended"], "slab": "The slab was cut from the bulk crystal, with 3 trilayers, of which the lowest is held. Water was split on it, at places that were sought with the learned potential PET-MAD and ranked in r²SCAN+rVV10. Its back has the same ending, which is held too. Here its cell has 13 H, 78 O, 36 Zr and Br in all, on 1.33 nm², which makes 0.75 of the added species per nm². Every OH bridges two Zr, whereas half of those on the like face of HfO₂ are terminal, so the two differ in their sites as well as their cation.", "definition": "A binding energy is the energy that takes one electron out of that atom's core shell, with the other electrons relaxed and the nuclei held, as in the main line of an X-ray photoelectron spectrum (XPS). It counts from the clean face's vacuum level, with the substrate's own lines held where they are on the clean face, as spectra are aligned in practice. A measured spectrum counts from the sample's Fermi level, and so lies several eV lower, so it's the distances between the lines here, the substrate's included, that compare with one. A shift is this line less the other, so that a positive one is a higher binding energy. Its initial-state part is the change in the depth of the shell's Kohn–Sham level without a hole, and its final-state part is the rest, which is negative where the hole is better screened. Satellites, multiplets and vibrations are left out.", "method": "Plane-wave PAW DFT in VASP 6.6.1, in r²SCAN, HSE06 and PBEsol, all on that one structure, with a cutoff of 450 eV, real-space projectors, Gaussian smearing of 0.05 eV, the Γ point, and the Coulomb kernel cut off across the vacuum. The PAW files are H, O, Zr_sv and Br_GW. Each energy is the difference of two self-consistent total energies, with and without the hole (ΔSCF). The hole is spherical and has no spin, and the rest of the core is frozen. The runs have no spin. The electron leaves the slab. Our own classical correction turns the thin slab, with a hole in every cell, into a thick solid with one hole. It treats the hole as a charge in a layered dielectric (after Komsa and Pasquarello, Phys. Rev. Lett. 110, 095505, 2013), whose permittivity is the slab's own answer to a field in r²SCAN. With a hole the bands' fillings are held, with few or no empty bands, so VASP's warnings of too few bands and of their order are expected. The energy is minimised until a step gains under 3 meV, or for at most 16 steps (twice, if those still gain over 30), in PBEsol from the ground state's orbitals, and then in each other functional from the last one's. That aims at the state which grows out of the ground state, though where the hole pulls an empty level down, electrons can drift into it. Charges are Bader's, from critic2, and count the hole's own. They're only a rough guide to a shift, since a hole makes its atom's basin swell, and the border between two atoms of one element moves easily. So a species' gain of Bader electrons overstates what the hole draws from the slab, most of all where its atom is bonded to the surface. A bond here is a distance within about 0.4 Å of the sum of two covalent radii.", "scale": "The calculation gives only differences, so each functional is made to match one measured line of each element, which no shift depends on: Br 3d5/2 at 77.36 eV in HBr gas (as given by Beach, 1985); Zr 3d5/2 at 178.8 eV from the Fermi level in zirconium (as given by the X-Ray Data Booklet), with HSE06 made to match r²SCAN on ZrCl4 gas instead; O 1s at 539.9 eV in H2O gas (as given by Ozaki et al., 2016). ", "known_errors": "Our lab check was on OH, water and small molecules on oxides, half of them on TiO₂. r²SCAN missed 14 measured shifts between two lines of one element in one sample by 0.30 eV on average, or 11% of their mean size (HSE06 by 0.31 eV and PBEsol by 0.29 eV), and by 1.1 at most, and had the right sign in 14 of the 14 of 0.2 eV or more. It missed 4 distances between lines of unlike elements by 0.34 eV on average, or 0.16% (HSE06 by 0.26 eV and PBEsol by 0.53 eV), and by 0.5 at most. That met our own marks. It had no case like this one, with such a species on this sort of substrate, so these values' errors may be larger. A transition metal's own line in a compound is less sure: r²SCAN missed 6 measured shifts of Ti, Cr, Fe and Co between gases by 0.45 eV on average, or 18% (HSE06 by 0.30 eV). The scale of Zr is set in a metallic crystal, and carries over to other materials less well. On such scales r²SCAN's binding energies of gases were off from measurements by -0.1 to +0.1 eV for Sn, -1.2 to -0.3 eV for Ti, -1.1 to -0.3 eV for Cr, +0.3 to +0.4 eV for Fe and +0.2 to +0.9 eV for Co (at most 0.3%), and no other element was tested. A distance between such a line and another element's has that error too, and shifts between like compounds should be surer. On the molecules by which we chose the PAW files, r²SCAN's shifts differed on average from those of all-electron PySCF, whose whole core relaxes, by 0.08 eV for Br (3%; 4 molecules; 0.01 eV in the final-state part alone), 0.05 eV for Zr (2%; 4 molecules; 0.05 eV in the final-state part alone) and 0.03 eV for O (2%; 8 molecules; 0.05 eV in the final-state part alone). In tests on a few insulators and semiconductors, a line moved by 0.03 eV on average and 0.16 at most with the holes twice as far apart, at the same coverage (21 holes, in PBEsol); by 0.03 eV on average and 0.10 at most with a thicker slab (9 holes, in PBEsol); by 0.01 eV on average and 0.08 at most with a finer k-mesh (15 holes, in PBEsol); by 0.03 eV on average and 0.13 at most with a cutoff of 600 eV and exact projectors (9 holes, in r²SCAN). Between our thin slabs of one compound, the distance of the substrate's own lines from each other varies by up to about 0.4 eV (0.7 in SrTiO₃). No shift of a surface species from a free molecule was checked against measurements, and such a one also has the error of the face's vacuum level. The lines are for this coverage, and include the field of the species in the other cells. In three PBEsol tests outside metals, a quarter of the coverage moved a line by 0.14 to 0.37 eV, or 14 to 27% of the species' change to the vacuum level. A line also depends on its structure: bonds 0.02 Å shorter moved one molecule's Hf 4f by 0.22 eV.", "substrate": {"about": "Its own lines are of a hole on one atom near the clean slab's middle, which is only 5 Å under its outermost atoms, moved by their initial-state shifts to the mean of that element's atoms there.", "binding_energy_eV": {"Zr 3d5/2": {"r²SCAN": 186.1, "HSE06": 186.12, "PBEsol": 185.78}, "O 1s": {"r²SCAN": 534.66, "HSE06": 534.63, "PBEsol": 534.83}}, "standard_deviation_of_those_atoms'_levels_in_r²SCAN_eV": {"Zr": 0.05, "O": 0.22}, "electronic_permittivity_in_the_slab's_middle_in_r²SCAN": 4.9, "change_of_the_vacuum_level_from_the_clean_face's_in_r²SCAN_eV": -0.19}, "lines": [{"line": "Br 3d5/2", "atom": "Br1", "which_is": "Br in HBr, bonded to H, and to Zr of the surface", "atoms_like_it_with_itself": 1, "bond_lengths_ang": {"H": [1.42], "surface Zr": [3.11]}, "height_over_the_clean_face's_outermost_heavy_atom_ang": 1.4, "binding_energy_eV": {"r²SCAN": 76.39, "HSE06": 76.42, "PBEsol": 76.29}, "shifts": [{"from": "free HBr's Br bonded to H", "eV": {"r²SCAN": -0.97, "HSE06": -0.94, "PBEsol": -1.07}, "initial-state_part_in_r²SCAN_eV": 0.62, "final-state_part_in_r²SCAN_eV": -1.59}], "in_r²SCAN": {"bader_charge_without_and_with_the_hole_e": [-0.13, 0.41], "species'_gain_of_bader_electrons_with_the_hole": 0.14, "correction_for_the_hole's_images_already_included_eV": 2.65}}, {"line": "Zr 3d5/2", "atom": "Zr2", "which_is": "surface Zr bonded to 6 O, and to Br of the species", "atoms_like_it_with_itself": 1, "bond_lengths_ang": {"O": [2.0, 2.05, 2.09, 2.11, 2.22, 2.32], "species Br": [3.11]}, "height_over_the_clean_face's_outermost_heavy_atom_ang": -1.6, "binding_energy_eV": {"r²SCAN": 185.89, "HSE06": 185.9, "PBEsol": 185.59}, "shifts": [{"from": "the substrate's own line", "eV": {"r²SCAN": -0.22, "HSE06": -0.23, "PBEsol": -0.2}, "initial-state_part_in_r²SCAN_eV": -0.31, "final-state_part_in_r²SCAN_eV": 0.09}], "in_r²SCAN": {"bader_charge_without_and_with_the_hole_e": [2.62, 2.67], "correction_for_the_hole's_images_already_included_eV": 2.19}}], "agreement_of_the_functionals": {"shifts_whose_sign_they_agree_on": 2, "shifts_whose_sign_they_disagree_on": 0, "their_mean_span": "0.08 eV, or 14% of the shifts' mean size"}, "clean_face's_top_atoms'_binding_energies_in_r²SCAN_eV": ["Zr bonded to 7 O, 1.2 Å deep: 186.55", "Zr bonded to 6 O, 1.7 Å deep: 185.88", "Zr bonded to 7 O, 2.0 Å deep: 186.24"], "structure": {"about": "In Å, with z along the outward normal. The atoms with lines are numbered, and the rest of the species and the slab's nearest atoms follow.", "cell_ang": [[11.97, 0.0, 0.0], [-4.981, 11.115, 0.0], [0.0, 0.0, 22.0]], "atoms": ["Br1 0.00 0.00 0.00", "Zr2 -0.39 -0.55 -3.04", "H 0.04 -1.33 0.50", "O -0.46 -0.94 -4.99", "O -0.80 1.43 -2.71", "O 1.59 0.07 -3.22", "O -1.67 -2.07 -2.34", "O 0.86 -2.33 -2.58", "O -2.55 -0.06 -3.74", "H 3.17 0.07 -1.02", "Zr 2.77 -1.73 -3.13", "Zr -2.21 0.05 -5.85", "O 1.70 2.45 -1.68", "Zr -3.47 -2.03 -3.42", "Zr -0.69 -3.98 -2.67", "Zr -2.87 1.98 -3.13"]}, "run_times": ["the ground state of a slab in VASP, in PBEsol and then r²SCAN and then HSE06, with its answer to a field (128 atoms): 3,726 s on 16 vCPUs (Intel Xeon).", "a core hole of a slab in VASP, in PBEsol and then r²SCAN and then HSE06, 2 runs (128 atoms): 1,708 to 2,461 s each on 16 vCPUs (AMD EPYC, Intel Xeon)."]}